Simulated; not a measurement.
{"formula": "CsAsF6", "space_group": "R-3", "property": "lattice thermal conductivity", "of": {"temperature_K": 600}, "method": {"name": "the phonons' Boltzmann equation with three-phonon, four-phonon and isotope scattering, and wave-like tunnelling between branches, on forces from r²SCAN", "program": "The DFT code, phono3py 4.13 and FourPhonon 1.3, with our own scripts for the force constants", "known_error": "In our tests near 300 K, some in PBEsol, crystals that were too anharmonic for this method or had imaginary modes came out at 0.3 to 4 times the measured value."}, "notes": ["The crystal is taken as perfectly ordered, and any mixing of its elements on one kind of site, as in a solid solution, would usually lower the conductivity, and greatly if their masses differ widely.", "Wavevectors q are in the reciprocal axes of the conventional cell.", "The remaining notes are on the crystal's structure and ground state.", "The gap of a halide in r²SCAN is typically 25 to 35% too narrow, by our tests."], "caution": "Some of these results are doubtful; see the notes after them.", "values": {"conductivity_W_per_m_K": null}, "structure": {"cell": {"a": 7.707, "c": 7.913}, "sites": [["Cs", "3a", 0, 0, 0], ["As", "3b", 0, 0, 0.5], ["F", "18f", 0.0512, 0.204, 0.6279]], "relaxed_in": "r²SCAN", "starting_structure": "a calculated one from the Materials Project"}, "ground_state": {"method": "r²SCAN", "program": "dft", "energy_above_hull_meV_per_atom": 0, "magnetic_order": "none"}, "notes_on_the_results": {"notes": ["The conductivity isn't settled, since at 600 K the calculated widths of its phonons are on average 46.5% of their frequencies, counting none as over 100%, and we trust this perturbation theory only up to 8%. Without four-phonon scattering, whose calculated rates are unsure once they are so high, the mean width would be 3.8%. The fitted force constants give no imaginary phonon.", "The solution itself came to 1.08 W/(m K), as a mean over directions. That and the figures below may be far off, and count as no values. In our tests, crystals that were too anharmonic mostly came out at 0.4 to 0.9 times their measured conductivities, but CuI at 4 times. The force constants were fitted to the forces in 170 randomly displaced supercells, with Born charges found by perturbation theory with r²SCAN.", "By direction, the solution came to 1.00 W/(m K) in the plane of a and b, and 1.24 along c.", "The heat capacity is 2.29 MJ/(m³ K). In displacements as large as classical thermal motion's, the cubic forces are 22% of the harmonic ones. The strongest bonds set that figure, which says little of a loosely held atom. Over all the modes, most of which carry little heat, the phonons' widths are on average 46.5% of their frequencies, and would be 3.8% without four-phonon scattering. Four-phonon collisions make 62% of the scattering of those that carry the heat.", "Half of the heat is carried by phonons below 27 cm⁻¹, and nine tenths below 391, in a spectrum that reaches 720 and whose widest gap runs from 410 to 557. Half is carried by free paths of over 1.1 nm, in modes that hold 1.4% of the heat capacity. Half is carried by phonons that are faster than 1.9 km/s, and half by those that live longer than 0.66 ps. These medians follow whichever modes still carry the heat, so more scattering can raise them.", "By frequency, in steps of 50 cm⁻¹ from zero, the shares of the heat are 76, 4, 0, 0, 0, 0, 0 and 15%, with 5% above 400. By branch, counted from the lowest at each wavevector, the first 6 carry 41, 18, 18, 1, 0 and 0%, and the other 18 together 21%.", "These are the 8 modes with the largest shares of the heat on this mesh of 1,701 wavevectors, each with its number of equivalent wavevectors, its frequency, speed and lifetime, and their joint share: branch 3 at q = (1/9, 0, 0), ×6, 15 cm⁻¹, 2.6 km/s, 2.1 ps, 2.8%; branch 2 at q = (1/9, 0, 0), ×6, 9 cm⁻¹, 1.6 km/s, 5.0 ps, 2.5%; branch 1 at q = (0, 1/9, 1/7), ×6, 11 cm⁻¹, 1.7 km/s, 3.6 ps, 1.8%; branch 3 at q = (0, 1/9, 1/7), ×6, 19 cm⁻¹, 2.6 km/s, 1.4 ps, 1.7%; branch 3 at q = (1/9, 0, 1/7), ×6, 19 cm⁻¹, 2.5 km/s, 1.4 ps, 1.5%; branch 1 at q = (1/9, 0, 0), ×6, 4 cm⁻¹, 0.67 km/s, 17 ps, 1.4%; branch 1 at q = (1/9, 0, 1/7), ×6, 9 cm⁻¹, 1.5 km/s, 2.6 ps, 1.1%; branch 2 at q = (0, 1/9, 1/7), ×6, 14 cm⁻¹, 2.1 km/s, 1.3 ps, 1.1%. The modes nearest Γ also stand for the longer waves that the mesh misses, so their shares, and those of the lowest frequencies, depend on the mesh. The four-phonon rates are sampled at random, so the lifetime and share of a mode that is scattered mostly that way can be far off.", "It would be the same with one isotope of each element, and the same by relaxation times. Tunnelling between modes gives 91% of it, or 0.99 W/(m K), which is left out of the shares of the heat above. In grains of 100 nm, whose walls scatter every phonon, it is 1.08 W/(m K), or 100% as much. Of the heat in those grains, tunnelling aside, half is carried below 27 cm⁻¹ and nine tenths below 392, and the lowest three branches carry 77%. With the bulk crystal's tunnelling, the conductivity within such a grain is 1.00 W/(m K) along a, 1.00 along b and 1.24 along c. Tunnelling isn't calculated again for the mean values with one isotope of each element and in grains, but is held at 0.99 W/(m K). No value is given without four-phonon scattering, since it came out over three times as high or unphysical, as can happen where a mode has almost no three-phonon decay on the mesh.", "By the fitted force constants, the lowest optical mode at Γ is 67 cm⁻¹, moving the atoms mostly perpendicular to c, with 100% of its kinetic energy on F; and the lowest mode of the waves that double the cell, at q = (0, 1/2, 1), is 20 cm⁻¹, moving the atoms mostly along c, with 41% of its kinetic energy on Cs, 35% on F and 24% on As. Under 40 cm⁻¹ the fit can be off by tens of cm⁻¹, and can hide a weak instability.", "At 600 K its phonons are strongly damped. Heat then also shifts their frequencies, which is left out, and can change the value by a third or more.", "A separate calculation of its harmonic spectrum, by frozen waves, found no imaginary mode at its own wavevectors."]}, "run_times": {"this_property": ["Drawing of randomly displaced supercells: 2 s on 4 vCPUs (AMD EPYC).", "r²SCAN single point, 172 runs: from 7 s (32 atoms, 4 k-points) to 29 s (40 atoms, 9 k-points) on 4 vCPUs (AMD EPYC), summing to 43 min.", "r²SCAN single point, 2 runs (40 atoms, 12 k-points): 11 to 12 s each on 16 vCPUs (AMD EPYC).", "r²SCAN DFPT permittivity and Born charges with their ground state (8 atoms, 81 k-points, further k-points of its own for the field's response): 7 s on 16 vCPUs (AMD EPYC).", "phono3py and FourPhonon, phonon Boltzmann transport with three-phonon scattering and randomly sampled four-phonon processes, after a fit of force constants to given forces (8 atoms, 1,701 three-phonon q-points): 5.7 min on 16 vCPUs (AMD EPYC).", "Together these used 4.5 vCPU-hours."]}}